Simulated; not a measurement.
{"formula": "TiPtZn2", "space_group": "P2_1/m", "property": "electric field gradients and quadrupole couplings", "method": {"name": "r²SCAN", "program": "dft", "known_error": "These runs use's own PAW data, which differ from the ground state's."}, "notes": ["The gradients are for atoms at rest. Vzz is the tensor's principal value of largest size. A coupling is the size of eQVzz/h, for the isotope's tabulated quadrupole moment Q (Stone, IAEA, INDC(NDS)-0833, 2021). A site's number counts its element's sites in the structure's order.", "Spin–orbit coupling is left out, which can move the gradients at and beside Pt. In our tests it moved some heavy elements' by next to nothing, and Bi's in Bi₂Se₃ by over half.", "We haven't compared a gradient at Pt with measurement, so the known error doesn't cover it."], "caution": "Some of these results are doubtful; see the notes after them.", "structure": {"cell": {"a": 5.51, "b": 4.261, "c": 5.727, "beta": 118.28}, "sites": [["Ti", "2e", 0.1938, 0.25, 0.3966], ["Pt", "2e", 0.6578, 0.25, 0.3149], ["Zn", "2e", 0.1729, 0.25, 0.8678], ["Zn", "2e", 0.6896, 0.25, 0.8586]], "relaxed_in": "r²SCAN", "starting_structure": "a calculated one from the Alexandria database"}, "values": {"sites": {"Ti": {"Vzz_1e21_V_per_m2": -1.82, "asymmetry": 0.07, "isotope": "49Ti", "quadrupole_coupling_size_MHz": 10.9, "highest_NQR_line_MHz": 2.33}, "Pt": {"Vzz_1e21_V_per_m2": -21.3, "asymmetry": 0.34, "Vzz_axis": "along a (towards a neighbouring Ti)"}, "Zn1": {"Vzz_1e21_V_per_m2": 1.4, "asymmetry": 0.83, "isotope": "67Zn", "quadrupole_coupling_size_MHz": 4.14, "highest_NQR_line_MHz": 1.13}, "Zn2": {"Vzz_1e21_V_per_m2": 1.56, "asymmetry": 0.26, "isotope": "67Zn", "quadrupole_coupling_size_MHz": 4.62, "highest_NQR_line_MHz": 1.37}}}, "ground_state": {"method": "r²SCAN", "program": "dft", "energy_above_hull_meV_per_atom": 22, "magnetic_order": "none"}, "notes_on_the_results": {"notes": ["By Löwdin's projections in the DFT code, Pt's d orbitals hold 9.08 electrons, and dxy + dx²−y² − (dxz + dyz)/2 − dz² is +0.02, with z along the axis of Vzz. These counts move charge from anions to cations, so they compare only between sites with like neighbours, and to about 0.03 electron. A positive imbalance makes Vzz more positive, but uneven p orbitals, which aren't counted, often outweigh it.", "The gradient at Pt is what is left of large parts that cancel.", "At Ti, Zn1 and Zn2, a coarser mesh of k-points may change the gradient by up to a quarter, or by 0.04 × 10²¹ V/m² where it is small.", "Where the asymmetry is near 1, Vzz's sign and axis say little.", "The remaining notes are on the crystal's structure and ground state.", "Another structure of this formula, one from OQMD in space group F-43m, lies 12 meV per atom below the crystal."]}, "run_times": {"this_property": ["r²SCAN single point with electric field gradients (8 atoms, 3,360 k-points): 56 s on 16 vCPUs (Intel Xeon).", "r²SCAN single point with electric field gradients on a coarser k-mesh as a check (8 atoms, 1,584 k-points): 86 s on 4 vCPUs (Intel Xeon).", "r²SCAN single point (8 atoms, 800 k-points): 10 s on 16 vCPUs (AMD EPYC).", "Together these used 23 vCPU-minutes."]}}